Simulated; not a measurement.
{"formula": "Ba2Ti6O13", "space_group": "C2/m", "property": "magnetic ground state among collinear orders", "method": {"name": "r²SCAN+U (U = 1.4 eV on Ti)", "program": "dft", "known_error": "On oxides and halides with a U in our tests, it told rightly whether a magnet has a net moment or is an antiferromagnet in 158 of 184, missed measured ordered moments by 0.3 μB on average, and gave an order to 10 of 11 that really have none."}, "notes": ["The moments are spins alone, and a site's is that within a sphere whose radius is about 0.4 of its atom's shortest bond.", "A label such as Ti3 counts that element's sites, in the structure's order.", "A U can give moments to a compound with one d electron that really has none, as it does the metal SrVO₃, and VO₂, whose ions really pair."], "caution": "Some of these results are doubtful; see the notes after them.", "values": {"magnetic_order": "antiferromagnetic", "kind_of_order_is_decided_in_this_method": true, "net_moment_μB_per_formula_unit": 0.0, "site_moments_μB": {"Ti3": [0.48, -0.48]}, "list_of_orders": [{"order": "the ground state's order (spins opposed in all of the Ti3–Ti3 pairs at 3.95 Å, half at 4.50 Å and half at 7.85 Å)", "energy_meV_per_magnetic_atom": -51}, {"order": "parallel spins", "energy_meV_per_magnetic_atom": 0}, {"order": "spins opposed in none of the Ti3–Ti3 pairs at 3.95 Å, all at 4.50 Å and all at 7.85 Å", "energy_meV_per_magnetic_atom": 0.6}, {"order": "spins opposed in none of the Ti3–Ti3 pairs at 3.95 Å, all at 4.50 Å and none at 7.85 Å", "energy_meV_per_magnetic_atom": 16.2}]}, "structure": {"cell": {"a": 15.177, "b": 3.954, "c": 9.086, "beta": 98.39}, "sites": [["Ba", "4i", 0.4491, 0, 0.2246], ["Ti", "4i", 0.1206, 0, 0.0991], ["Ti", "4i", 0.1688, 0, 0.4435], ["Ti", "4i", 0.2472, 0, 0.7787], ["O", "2a", 0, 0, 0], ["O", "4i", 0.0709, 0, 0.3011], ["O", "4i", 0.13, 0, 0.6202], ["O", "4i", 0.1697, 0, 0.9201], ["O", "4i", 0.2357, 0, 0.2461], ["O", "4i", 0.2996, 0, 0.57], ["O", "4i", 0.3754, 0, 0.8896]], "relaxed_in": "r²SCAN+U (U = 1.4 eV on Ti)", "starting_structure": "a calculated one from the Materials Project"}, "ground_state": {"method": "r²SCAN+U", "program": "dft", "energy_above_hull_meV_per_atom": 0}, "notes_on_the_results": {"notes": ["By their coarse meshes of k-points, the list's energies can be several meV off.", "One compound that might be among its lowest competing phases, BaTi₇O₁₄ (from the Materials Project, space group P-1, with 88 atoms in its primitive cell), went uncalculated, so the energy above the hull may be too low.", "Spins are opposed in all of the Ti3–Ti3 pairs at 3.95 Å and in half at 4.47 Å. The spins form alternating (1 1 −1) layers, 3.6 Å apart. The pairs that O bridges at over 140° are Ti–O–Ti at 3.95 Å (159°), all opposed.", "This is the lowest state found from 17 collinear starts. The list's distances and energies, per magnetic atom, are from rougher runs with fewer k-points, on the structure relaxed from parallel spins. With the two compared states relaxed and with the full k-points, this state lies 62 meV per magnetic atom below parallel spins. The list leaves out the state without moments, which lies at +156. In the list, the states at 0, +0.6 and +16.2 are metals. The atoms that count as magnetic here are 1/3 of the Ti.", "By our own fit to the orders' energies, the couplings compete. So a non-collinear order, which this search leaves out, may be lower."]}}